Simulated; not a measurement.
{"formula": "HgSb4S8", "space_group": "C2/c", "property": "effective masses", "method": {"name": "r²SCAN+rVV10 without spin–orbit coupling or phonons, as the bare bands' conductivity masses, averaged over each edge's carriers at 300 K", "program": "The DFT code and BoltzTraP2 26.3.1", "known_error": "In our tests against HSE06 with spin–orbit coupling, r²SCAN's mean masses were 8% off for the electrons of 12 semiconductors and 13% off for the holes of nine, which were mostly too light."}, "notes": ["The layers lie in the bc plane.", "A carrier's mass is the harmonic mean over directions.", "The distance to the next band is the least at one k-point, among the states within 0.1 eV of the edge.", "Spin–orbit coupling on its heavy atoms can change the masses markedly.", "Coordinates of k are in the reciprocal axes of the conventional cell.", "The remaining notes are on the crystal's structure and ground state.", "The gap in r²SCAN+rVV10 is typically 20 to 30% too narrow, by our tests."], "structure": {"cell": {"a": 21.714, "b": 3.926, "c": 30.305, "beta": 104.1}, "sites": [["Hg", "4a", 0, 0, 0], ["Hg", "4e", 0, 0.5022, 0.25], ["Sb", "8f", 0.0745, 0.0202, 0.8693], ["Sb", "8f", 0.0746, 0.4828, 0.1193], ["Sb", "8f", 0.2142, 0.4727, 0.0423], ["Sb", "8f", 0.2142, 0.0449, 0.7921], ["S", "8f", 0.0387, 0.0023, 0.672], ["S", "8f", 0.0387, 0.4982, 0.4221], ["S", "8f", 0.0924, -0.0022, 0.5596], ["S", "8f", 0.0923, 0.4999, 0.3096], ["S", "8f", 0.1822, 0.4846, 0.2286], ["S", "8f", 0.1823, 0.0059, 0.9787], ["S", "8f", 0.2225, 0.0103, 0.6486], ["S", "8f", 0.2224, 0.4933, 0.8986]], "relaxed_in": "r²SCAN+rVV10", "starting_structure": "a measured one from the Crystallography Open Database"}, "values": {"electron_mass_mₑ": 0.43, "electron_masses_by_direction_mₑ": {"along b": 0.26, "at 6° from [101]": 0.43, "at 20° from a": 1.2}, "electron_mass_within_layers_mₑ": 0.35, "electron_density_of_states_mass_mₑ": 0.74, "effective_density_of_conduction_states_at_300_K_per_cm3": 1.6e+19, "conduction_bottom_at": "near k = (0.42, 0, −0.36)", "distance_to_the_next_conduction_band_eV": 0.0, "hole_mass_mₑ": 0.54, "hole_masses_by_direction_mₑ": {"along b": 0.31, "at 2° from c": 0.49, "at 2° from the normal to the bc plane": 4.1}, "hole_mass_within_layers_mₑ": 0.38, "hole_density_of_states_mass_mₑ": 1.5, "effective_density_of_valence_states_at_300_K_per_cm3": 4.6e+19, "valence_top_at": "near k = (0.13, 0.22, 0.03)", "distance_to_the_next_valence_band_eV": 0.0}, "ground_state": {"method": "r²SCAN+rVV10", "program": "dft", "energy_above_hull_meV_per_atom": 0, "magnetic_order": "none"}, "run_times": {"this_property": ["r²SCAN+rVV10 single point with band energies, 7 runs (52 atoms, 12 k-points): from 25 s (bands at 1 k-point) to 4.7 min (bands at 320 k-points) on 16 vCPUs, summing to 19 min.", "BoltzTraP2, band interpolation and Boltzmann transport (52 atoms, 15 bands, 581 irreducible k-points): 8 s on 4 vCPUs (AMD EPYC).", "Together these used 5.1 vCPU-hours."]}}